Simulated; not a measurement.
{"formula": "Hf2AuSi2", "space_group": "P4/mbm", "property": "Bader charges", "method": {"name": "r²SCAN, with Bader's analysis of the density", "program": "our DFT code", "known_error": "In our tests on over 100 crystals, our DFT code's and VASP's mean charges of an element differed by 0.01 e in the median, and by about 0.3 e at most, in perchlorates, where our DFT code's match a calculation with all the electrons."}, "notes": ["A Bader charge is not an oxidation state: in a salt it's usually smaller, and in an alloy it also counts how the atoms share the space.", "Our own script averages the atoms' charges, and gives any maximum of the density on a bond between two like atoms of a non-metal or metalloid to those atoms.", "Electrons between the atoms, as in an electride, count as an atom's unless the density has a maximum there.", "The values leave out spin–orbit coupling."], "structure": {"cell": {"a": 6.612, "c": 3.851}, "sites": [["Hf", "4g", 0.1749, 0.6749, 0], ["Au", "2b", 0, 0, 0.5], ["Si", "4h", 0.3762, 0.8762, 0.5]], "relaxed_in": "r²SCAN", "starting_structure": "a calculated one from the Alexandria database"}, "values": {"mean_charges_e": {"Hf": 1.52, "Au": -1.24, "Si": -0.89}, "mean_basin_volumes_Å3": {"Hf": 14.0, "Au": 22.5, "Si": 16.9}}, "ground_state": {"method": "r²SCAN", "program": "our DFT code", "energy_above_hull_meV_per_atom": 57, "magnetic_order": "none"}, "run_times": {"this_property": ["Our DFT code, r²SCAN single point with Bader charges (10 atoms, 512 k-points): 40 s on 4 vCPUs (AMD EPYC)."]}}